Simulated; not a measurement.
{"formula": "La2PdAu3Ga4", "space_group": "P-4m2", "property": "electric field gradients and quadrupole couplings", "method": {"name": "r²SCAN", "program": "our DFT code", "known_error": "These runs use's own PAW data, which differ from the ground state's."}, "notes": ["The gradients are for atoms at rest. Vzz is the tensor's principal value of largest size. A coupling is the size of eQVzz/h, for the isotope's tabulated quadrupole moment Q (Stone, IAEA, INDC(NDS)-0833, 2021). A site's number counts its element's sites in the structure's order.", "Spin–orbit coupling is left out, which can move the gradients at and beside Au. In our tests it moved some heavy elements' by next to nothing, and Bi's in Bi₂Se₃ by over half."], "caution": "Some of these results are doubtful; see the notes after them.", "structure": {"cell": {"a": 4.444, "c": 10.389}, "sites": [["La", "2g", 0, 0.5, 0.2506], ["Pd", "1a", 0, 0, 0], ["Au", "1b", 0.5, 0.5, 0], ["Au", "2g", 0, 0.5, 0.6322], ["Ga", "1c", 0.5, 0.5, 0.5], ["Ga", "1d", 0, 0, 0.5], ["Ga", "2g", 0, 0.5, 0.8768]], "relaxed_in": "r²SCAN", "starting_structure": "a calculated one from the Alexandria database"}, "values": {"sites": {"La": {"Vzz_1e21_V_per_m2": 4.9, "asymmetry": 0.03, "isotope": "139La", "quadrupole_coupling_size_MHz": 24.4, "highest_NQR_line_MHz": 5.23}, "Pd": {"Vzz_1e21_V_per_m2": 3.1, "asymmetry": 0.0, "isotope": "105Pd", "quadrupole_coupling_size_MHz": 49.5, "highest_NQR_line_MHz": 14.8}, "Au1": {"Vzz_1e21_V_per_m2": 1.12, "asymmetry": 0.0, "Vzz_axis": "along c", "isotope": "197Au", "quadrupole_coupling_size_MHz": 14.7, "highest_NQR_line_MHz": 7.37}, "Au2": {"Vzz_1e21_V_per_m2": 3.06, "asymmetry": 0.0, "Vzz_axis": "along c (towards a neighbouring Ga)", "isotope": "197Au", "quadrupole_coupling_size_MHz": 40.5, "highest_NQR_line_MHz": 20.2}, "Ga1": {"Vzz_1e21_V_per_m2": -4.48, "asymmetry": 0.0, "isotope": "69Ga", "quadrupole_coupling_size_MHz": 18.5, "highest_NQR_line_MHz": 9.26}, "Ga2": {"Vzz_1e21_V_per_m2": -4.45, "asymmetry": 0.0, "isotope": "69Ga", "quadrupole_coupling_size_MHz": 18.4, "highest_NQR_line_MHz": 9.2}, "Ga3": {"Vzz_1e21_V_per_m2": 0.47, "asymmetry": 0.74, "isotope": "69Ga", "quadrupole_coupling_size_MHz": 1.95, "highest_NQR_line_MHz": 1.06}}}, "ground_state": {"method": "r²SCAN", "program": "our DFT code", "energy_above_hull_meV_per_atom": 1, "magnetic_order": "none"}, "notes_on_the_results": {"notes": ["At Au1, a coarser mesh of k-points changes the gradient by 20%.", "At Au2, a coarser mesh of k-points changes the gradient by 6%.", "By Löwdin's projections in our DFT code, Au1's d orbitals hold 9.55 electrons, and dxy + dx²−y² − (dxz + dyz)/2 − dz² is 0.00, with z along the axis of Vzz; Au2's d orbitals hold 9.51 electrons, and dxy + dx²−y² − (dxz + dyz)/2 − dz² is −0.02, with z along the axis of Vzz. These counts move charge from anions to cations, so they compare only between sites with like neighbours, and to about 0.03 electron. A positive imbalance makes Vzz more positive, but uneven p orbitals, which aren't counted, often outweigh it.", "The gradient at Pd is what is left of large parts that cancel. In our repeats of gradients over 0.3 × 10²¹ V/m² that passed our other checks, our DFT code's and VASP's sizes differed by over a quarter at 3 of 36 sites of Pd.", "The gradient at Au1 and Au2 is less sure than the known error says. Those of linear gold(I) were 11 to 38% too small, and those of square-planar gold(III) up to 1.9 mm/s off, most of all where the measured one is near zero.", "At La, Pd, Ga1, Ga2 and Ga3, a coarser mesh of k-points may change the gradient by up to a quarter, or by 0.04 × 10²¹ V/m² where it is small."]}, "run_times": {"this_property": ["Our DFT code, r²SCAN single point with electric field gradients (10 atoms, 1,960 k-points): 1.7 min on 4 vCPUs (Intel Xeon).", "Our DFT code, r²SCAN single point with electric field gradients on a coarser k-mesh as a check (10 atoms, 968 k-points): 52 s on 4 vCPUs (Intel Xeon).", "Our DFT code, r²SCAN single point (10 atoms, 432 k-points): 46 s on 4 vCPUs (AMD EPYC).", "Together these used 13 vCPU-minutes."]}}